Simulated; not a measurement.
{"formula": "C17H15ClCuN2O2", "space_group": "P-1", "property": "Bader charges", "method": {"name": "r²SCAN+rVV10, with Bader's analysis of the density", "program": "our DFT code", "known_error": "In our tests on over 100 crystals, our DFT code's and VASP's mean charges of an element differed by 0.01 e in the median, and by about 0.3 e at most, in perchlorates, where our DFT code's match a calculation with all the electrons."}, "notes": ["Sites are numbered by element in the order of the structure's list, and are given only where an element's atoms differ by 0.05 e or more.", "A Bader charge is not an oxidation state: in a salt it's usually smaller, and in an alloy it also counts how the atoms share the space.", "Our own script averages the atoms' charges, and gives any maximum of the density on a bond between two like atoms of a non-metal or metalloid to those atoms.", "The remaining notes are on the crystal's structure and ground state.", "r²SCAN binds monovalent Cu in oxides too weakly against divalent Cu and the metal, by about 0.1 eV for each Cu atom in our test against measurement. So it makes Cu₂O unstable against CuO and Cu, though the real one is stable. r²SCAN binds monovalent Cu in halides too weakly against divalent Cu and the metal, by 0.3 to 0.5 eV for each Cu atom in our tests against measurement. So it makes the real CuCl, CuBr and CuI unstable, and halides with less Cu too stable.", "Without a U, the gap in r²SCAN+rVV10 of a compound with moments on an open d shell can be several times too narrow.", "r²SCAN+rVV10 can choose the wrong magnetic order, or give one to a crystal that really has none."], "caution": "The crystal's structure or ground state is in some doubt; see the notes after the results.", "structure": {"cell": {"a": 7.307, "b": 8.948, "c": 11.867, "alpha": 85.41, "beta": 72.03, "gamma": 84.59}, "sites": [["N", "2i", 0.169, 0.407, 0.2914], ["N", "2i", 0.2639, 0.5691, 0.0894], ["H", "2i", 0.0104, 0.0005, 0.3159], ["H", "2i", 0.035, 0.1261, 0.4941], ["H", "2i", 0.0559, 0.0223, 0.0952], ["H", "2i", 0.1399, 0.179, 0.9043], ["H", "2i", 0.1344, 0.3838, 0.4709], ["H", "2i", 0.2584, 0.4182, 0.7929], ["H", "2i", 0.2747, 0.6159, 0.6202], ["H", "2i", 0.3187, 0.9873, 0.7937], ["H", "2i", 0.359, 0.6765, 0.8018], ["H", "2i", 0.3563, 0.7645, 0.9978], ["H", "2i", 0.3914, 0.7873, 0.6064], ["H", "2i", 0.4568, 0.1186, 0.2473], ["H", "2i", 0.4648, 0.9693, 0.8911], ["H", "2i", 0.4802, 0.9284, 0.423], ["H", "2i", 0.4734, 0.3824, 0.4456], ["Cu", "2i", 0.2457, 0.6198, 0.2553], ["C", "2i", 0.0539, 0.1148, 0.3096], ["C", "2i", 0.0676, 0.1822, 0.4067], ["C", "2i", 0.0971, 0.1366, 0.091], ["C", "2i", 0.1005, 0.1954, 0.1987], ["C", "2i", 0.1246, 0.3294, 0.3949], ["C", "2i", 0.1458, 0.2206, 0.9864], ["C", "2i", 0.1575, 0.3423, 0.1949], ["C", "2i", 0.2047, 0.3695, 0.9808], ["C", "2i", 0.2095, 0.4296, 0.0857], ["C", "2i", 0.2612, 0.4611, 0.8755], ["C", "2i", 0.3154, 0.603, 0.8808], ["C", "2i", 0.3145, 0.6538, 0.9898], ["C", "2i", 0.3631, 0.7158, 0.4441], ["C", "2i", 0.389, 0.6836, 0.5645], ["C", "2i", 0.4209, 0.8503, 0.381], ["C", "2i", 0.4372, 0.8807, 0.2611], ["C", "2i", 0.4662, 0.9803, 0.7988], ["O", "2i", 0.2949, 0.6114, 0.4059], ["O", "2i", 0.3816, 0.7997, 0.1963], ["Cl", "2i", 0.0843, 0.2552, 0.6938]], "relaxed_in": "r²SCAN+rVV10", "starting_structure": "a measured one from the Crystallography Open Database"}, "values": {"mean_charges_e": {"N": -1.32, "H": 0.08, "Cu": 1.17, "C": 0.2, "O": -1.19, "Cl": -0.76}, "charges_of_unlike_sites_e": {"H1": 0.14, "H2": 0.1, "H3": 0.07, "H4": 0.1, "H5": 0.15, "H6": 0.14, "H7": 0.04, "H8": 0.05, "H9": 0.07, "H10": 0.11, "H11": 0.01, "H12": 0.03, "H13": 0.03, "H14": 0.03, "H15": 0.08, "C1": -0.05, "C2": -0.02, "C3": -0.04, "C4": -0.01, "C5": 0.55, "C6": -0.03, "C7": 0.5, "C8": 0.01, "C9": 0.5, "C10": -0.03, "C11": -0.02, "C12": 0.57, "C13": 0.8, "C14": -0.05, "C15": -0.01, "C16": 0.81, "C17": -0.05}, "mean_basin_volumes_Å3": {"N": 12.7, "H": 6.5, "Cu": 10.7, "C": 9.9, "O": 15.1, "Cl": 33.9}}, "ground_state": {"method": "r²SCAN+rVV10", "program": "our DFT code", "energy_above_hull_meV_per_atom": 193, "magnetic_order": "antiferromagnetic", "kind_of_order_is_decided_in_this_method": false}, "notes_on_the_results": {"notes": ["The remaining notes are on the crystal's structure and ground state.", "The magnetic order is undecided, since the lowest states are too close to rank with confidence."]}, "run_times": {"this_property": ["Our DFT code, r²SCAN+rVV10 single point with Bader charges (76 atoms, 60 k-points, spin-polarised): 8.7 min on 16 vCPUs (Intel Xeon)."]}}